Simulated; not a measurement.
{"formula": "CuWO4", "space_group": "P-1", "property": "effective masses", "method": {"name": "r²SCAN without spin–orbit coupling or phonons, as the bare bands' conductivity masses, averaged over each edge's carriers at 300 K", "program": "The DFT code and BoltzTraP2 26.3.1", "known_error": "We have no test on magnets or on bands as narrow as its electrons' and holes', whose masses depend strongly on the functional, and whose real carriers often hop as small polarons."}, "notes": ["A carrier's mass is the harmonic mean over directions.", "The distance to the next band is the least at one k-point, among the states within 0.1 eV of the edge.", "The moments are held in their order, which a real crystal may have lost at 300 K. Another order, even of nearly the same energy, can halve or double a heavy mass.", "The remaining notes are on the crystal's structure and ground state.", "A crystal with this formula and space group has been made, but this one began from another, predicted structure, and needn't have the same arrangement of atoms.", "r²SCAN can choose the wrong magnetic order, or give one to a crystal that really has none."], "caution": "Some of these results are doubtful; see the notes after them.", "values": {"electron_mass_mₑ": 5.5, "electron_masses_by_direction_mₑ": {"at 28° from b": 2.2, "at 26° from a": 19, "at 20° from the normal to the ab plane": 33}, "electron_density_of_states_mass_mₑ": 8.7, "effective_density_of_conduction_states_at_300_K_per_cm3": 6.4e+20, "distance_to_the_next_conduction_band_of_its_spin_eV": 0.02, "hole_mass_mₑ": 4.9, "hole_masses_by_direction_mₑ": {"at 20° from the normal to the ac plane": 2.4, "at 34° from the normal to the ab plane": 6.5, "at 36° from the normal to the bc plane": 24}, "hole_density_of_states_mass_mₑ": 5.9, "effective_density_of_valence_states_at_300_K_per_cm3": 3.6e+20, "distance_to_the_next_valence_band_of_its_spin_eV": 0.06}, "structure": {"cell": {"a": 5.166, "b": 5.401, "c": 5.785, "alpha": 113.82, "beta": 91.98, "gamma": 97.29}, "sites": [["Cu", "2i", 0.2365, 0.0452, 0.1507], ["W", "2i", 0.2403, 0.4574, 0.8057], ["O", "2i", 0.086, 0.7248, 0.2054], ["O", "2i", 0.1637, 0.774, 0.7983], ["O", "2i", 0.3282, 0.2667, 0.5035], ["O", "2i", 0.3986, 0.3105, 0.0307]], "relaxed_in": "r²SCAN", "starting_structure": "a calculated one from the Open Quantum Materials Database"}, "ground_state": {"method": "r²SCAN", "program": "dft", "energy_above_hull_meV_per_atom": 46, "magnetic_order": "antiferromagnetic"}, "notes_on_the_results": {"notes": ["The gap of these bands, 1.48 eV, is well under HSE06's, 3.69, but HSE06 can overstate the gaps of such compounds, so either may be the nearer.", "The magnetic cell is twice as large as the crystal's primitive cell. That folds the bands, so the next band can be the same one, brought from another wavevector.", "The remaining notes are on the crystal's structure and ground state.", "Another structure of this formula, a measured one (COD 2101692) in space group P-1 too but with its atoms arranged differently, lies 41 meV per atom below the crystal.", "Without a U, the gap in r²SCAN of a compound with moments on an open d shell can be several times too narrow."]}, "run_times": {"this_property": ["r²SCAN single point with band energies, 6 runs (24 atoms, 144 k-points, spin-polarised): from 21 s (bands at 1 k-point) to 77 s (bands at 302 k-points) on 16 vCPUs (AMD EPYC), summing to 5.1 min.", "BoltzTraP2, band interpolation and Boltzmann transport (24 atoms, 12 bands, 470 irreducible k-points): 10 s on 4 vCPUs (Intel Xeon).", "Together these used 83 vCPU-minutes."]}}